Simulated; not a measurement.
{"formula": "Y3Cu2Ag3", "space_group": "P-62m", "property": "relaxed structure and formation energy", "method": {"name": "r²SCAN", "program": "dft", "known_error": "On alloys and other crystals with few anions or none in our tests, it missed measured formation enthalpies by 0.05 eV per atom and volumes by 1.5% on average. Its competing phases and elements may have used any of our builds. Put on one zero, their energies agreed within 0.13 meV per atom in nine of ten, but about one magnetic run in fifty ended in another state."}, "notes": ["A learned potential took the relaxation's first steps, and DFT finished it. No distortion of lower symmetry was looked for, except any that an order of spins or orbitals brings, so the crystal may be unstable against one.", "The hull is built from a list of measured and predicted phases of these elements, in the same method. Most of those were relaxed by a learned potential and then loosely by DFT, which in a few left the potential's cell as it was.", "In our tests the cohesive energies of 22 transition metals missed by 0.4 eV per atom on average, and a compound carries its elements' errors in proportion.", "The states at the Fermi level are averaged over about 0.1 eV.", "The formation energy is relative to hcp Y (ferromagnetic in r²SCAN, unlike the real metal; the moments lower that metal by about 40 meV per Y atom), fcc Cu and fcc Ag.", "Our list of phases has no other structure of this formula, so none was compared."], "structure": {"cell": {"a": 7.229, "c": 3.723}, "sites": [["Y", "3f", 0.4022, 0, 0], ["Cu", "2d", "1/3", "2/3", 0.5], ["Ag", "3g", 0.7632, 0, 0.5]], "relaxed_in": "r²SCAN", "before_relaxation": {"source": "a calculated one from the Alexandria database", "space_group": "P-62m", "cell": {"a": 7.306, "c": 3.741}, "sites": [["Y", "3f", 0.4003, 0, 0], ["Cu", "2d", "1/3", "2/3", 0.5], ["Ag", "3g", 0.7608, 0, 0.5]]}}, "values": {"formation_energy_eV_per_atom": -0.251, "energy_above_hull_meV_per_atom": 40, "cohesive_energy_eV_per_atom": 3.85, "band_gap_eV": 0.0, "states_at_fermi_level_per_eV_per_atom": 0.59, "unenhanced_sommerfeld_coefficient_mJ_per_K2_per_mol_of_atoms": 1.4, "density_g_per_cm3": 7.07, "volume_Å3_per_atom": 21.06, "magnetic_order": "none", "dimensions_of_bonding": 3, "is_polar": false, "nearest_neighbours_Å": {"Cu–Ag": 2.82, "Y–Cu": 2.88}, "neighbours": {"Y": "4 Cu at 2.88 Å and 6 Ag (4 at 3.14 and 2 at 3.21 Å)", "Cu": "3 Ag at 2.82 Å and 6 Y at 2.88 Å", "Ag": "2 Cu at 2.82 Å, 2 Ag at 2.97 Å and 6 Y (4 at 3.14 and 2 at 3.21 Å)"}, "shortest_distances_of_other_pairs_Å": {"Y–Y": 3.72, "Cu–Cu": 3.72}, "lowest_mixture_of_other_formulas": [{"formula": "YAg2", "space_group": "I4/mmm", "share_of_atoms": 0.375, "formation_energy_eV_per_atom": -0.315, "structure_is_from": "the Materials Project"}, {"formula": "YCu2", "space_group": "Imma", "share_of_atoms": 0.375, "formation_energy_eV_per_atom": -0.244, "structure_is_from": "the Materials Project"}, {"formula": "YAg", "space_group": "Pm-3m", "share_of_atoms": 0.25, "formation_energy_eV_per_atom": -0.323, "structure_is_from": "the Materials Project"}], "energy_above_that_mixture_meV_per_atom": 40}, "notes_on_the_results": {"notes": ["No lower state came from starting with parallel or opposed spins."]}, "run_times": {"relaxation_and_ground_state": ["The learned potential PET-MAD, first guess at the structure, which DFT may not use (8 atoms): 14 s on 4 vCPUs (AMD EPYC).", "r²SCAN single point, 9 runs: from 9 s (8 atoms, 250 k-points, light settings) to 27 s (16 atoms, 5×5×5 k-mesh, spin-polarised, light settings) on 4 vCPUs (AMD EPYC), summing to 2.5 min.", "r²SCAN single point, 3 runs (16 atoms, 180 k-points, spin-polarised, light settings): 25 to 30 s each on 16 vCPUs (AMD EPYC), summing to 81 s.", "r²SCAN relaxation (8 atoms, 270 k-points, 5 steps): 25 s on 4 vCPUs (AMD EPYC).", "r²SCAN relaxation (8 atoms, 637 k-points, 5 steps): 12 s on 16 vCPUs (AMD EPYC).", "r²SCAN single point with band energies (8 atoms, 396 k-points, bands at 132 k-points): 22 s on 4 vCPUs (AMD EPYC).", "Together these used 39 vCPU-minutes."]}}